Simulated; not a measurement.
{"series": "The resistance that guests add to the (112)[1-10] symmetric tilt boundary of CuAl2 (θ phase)", "what_changes": "the guest", "about": "These values are gathered from the members' own records, and the series may have further members that aren't given here. A pair of members is compared in the methods that have both. The methods disagree on it if two put it in opposite orders, each by more than any stated margin, and it's otherwise too close to tell if one is within that margin. Signs are counted likewise. A percentage is null where the mean size is within the margin. Agreement between methods doesn't show that they're right.", "quantities": [{"quantity": "the added specific resistance at 1.21 guests per nm², in fΩ m²", "methods_and_checks": [{"for": ["Ag in place of Al", "Ag in place of Cu", "Al in place of Cu", "B as an interstitial", "C as an interstitial", "Cl in place of Al", "Cl in place of Cu", "Co in place of Al", "Co in place of Cu", "Cu in place of Al", "F as an interstitial", "H as an interstitial", "Mg in place of Al", "Mg in place of Cu", "Mo in place of Al", "Mo in place of Cu", "N as an interstitial", "Ni in place of Al", "Ni in place of Cu", "O as an interstitial", "P in place of Al", "P in place of Cu", "Ru in place of Al", "Ru in place of Cu", "S in place of Al", "S in place of Cu", "Si in place of Al", "Si in place of Cu", "Sn in place of Al", "Sn in place of Cu", "Ta in place of Al", "Ta in place of Cu", "Ti in place of Al", "Ti in place of Cu", "W in place of Al", "W in place of Cu", "Zn in place of Al", "Zn in place of Cu"], "about": "Landauer transmission from plane-wave DFT, in r²SCAN, PBEsol and LAK (the meta-GGA of Lebeda, Aschebrock and Kümmel), across one flat, ordered boundary that r²SCAN relaxed from potentials' proposals. The resistance leaves out the perfect crystals' ballistic one. We found no usable measurement of what a known amount of an impurity adds to a boundary's resistance. On elemental metals' clean boundaries this method missed its lab check, as in earlier studies, since real polycrystals resisted up to several times as much. The guests are an ordered array, relaxed from the lowest site that a dilute search found."}, {"for": ["Mn in place of Al", "Mn in place of Cu"], "about": "The resistance leaves out the perfect crystals' ballistic one. We found no usable measurement of what a known amount of an impurity adds to a boundary's resistance. On elemental metals' clean boundaries this method missed its lab check, as in earlier studies, since real polycrystals resisted up to several times as much. The guests are an ordered array, relaxed from the lowest site that a dilute search found."}], "members": [{"member": "Ag in place of Al", "note": "The clean boundary has 0.588 fΩ m² in r²SCAN. Its disturbed atoms lie in separate layers, or spread over more than 9 Å, so it may include a fault beside the named boundary, and its values are those of the whole. Few or none of the search's random starts led straight to this form, so a lower one may well exist. In r²SCAN and PBEsol and LAK this cell or the clean one lacks the second, refined self-consistent run, so their difference is less sure.", "r²SCAN": 0.022, "PBEsol": 0.015, "LAK": 0.024}, {"member": "Ag in place of Cu", "note": "The clean boundary has 0.588 fΩ m² in r²SCAN. Its disturbed atoms lie in separate layers, or spread over more than 9 Å, so it may include a fault beside the named boundary, and its values are those of the whole. Few or none of the search's random starts led straight to this form, so a lower one may well exist. In r²SCAN and PBEsol and LAK this cell or the clean one lacks the second, refined self-consistent run, so their difference is less sure.", "r²SCAN": 0.008, "PBEsol": 0.007, "LAK": 0.007}, {"member": "Al in place of Cu", "note": "The clean boundary has 0.588 fΩ m² in r²SCAN. Its disturbed atoms lie in separate layers, or spread over more than 9 Å, so it may include a fault beside the named boundary, and its values are those of the whole. Few or none of the search's random starts led straight to this form, so a lower one may well exist. In r²SCAN and PBEsol and LAK this cell or the clean one lacks the second, refined self-consistent run, so their difference is less sure.", "r²SCAN": 0.021, "PBEsol": 0.021, "LAK": 0.021}, {"member": "B as an interstitial", "note": "The clean boundary has 0.588 fΩ m² in r²SCAN. Its disturbed atoms lie in separate layers, or spread over more than 9 Å, so it may include a fault beside the named boundary, and its values are those of the whole. Few or none of the search's random starts led straight to this form, so a lower one may well exist. In r²SCAN the guest hardly binds to this boundary, if at all, so it wouldn't gather there. Its site lies 2.6 Å from the plane, inside a grain. The methods disagree on whether this site attracts the guest. It was chosen in r²SCAN, and the other methods may bind the guest at another site. In r²SCAN and PBEsol and LAK this cell or the clean one lacks the second, refined self-consistent run, so their difference is less sure.", "r²SCAN": 0.157, "PBEsol": 0.15, "LAK": 0.162}, {"member": "C as an interstitial", "note": "The clean boundary has 0.588 fΩ m² in r²SCAN. Its disturbed atoms lie in separate layers, or spread over more than 9 Å, so it may include a fault beside the named boundary, and its values are those of the whole. Few or none of the search's random starts led straight to this form, so a lower one may well exist. In r²SCAN and PBEsol and LAK this cell or the clean one lacks the second, refined self-consistent run, so their difference is less sure.", "r²SCAN": 0.206, "PBEsol": 0.196, "LAK": 0.212}, {"member": "Cl in place of Al", "note": "The clean boundary has 0.588 fΩ m² in r²SCAN. Its disturbed atoms lie in separate layers, or spread over more than 9 Å, so it may include a fault beside the named boundary, and its values are those of the whole. Few or none of the search's random starts led straight to this form, so a lower one may well exist. In r²SCAN and PBEsol and LAK this cell or the clean one lacks the second, refined self-consistent run, so their difference is less sure.", "r²SCAN": 0.218, "PBEsol": 0.204, "LAK": 0.231}, {"member": "Cl in place of Cu", "note": "The clean boundary has 0.588 fΩ m² in r²SCAN. Its disturbed atoms lie in separate layers, or spread over more than 9 Å, so it may include a fault beside the named boundary, and its values are those of the whole. Few or none of the search's random starts led straight to this form, so a lower one may well exist. In r²SCAN and PBEsol and LAK this cell or the clean one lacks the second, refined self-consistent run, so their difference is less sure. In the transmission's longer slab r²SCAN leaves a force of 0.10 eV/Å on a relaxed atom.", "r²SCAN": 0.207, "PBEsol": 0.194, "LAK": 0.212}, {"member": "Co in place of Al", "note": "The clean boundary has 0.588 fΩ m² in r²SCAN. Its disturbed atoms lie in separate layers, or spread over more than 9 Å, so it may include a fault beside the named boundary, and its values are those of the whole. Few or none of the search's random starts led straight to this form, so a lower one may well exist. The dilute search set a lower form aside, since the host changed in it or the guest left. In r²SCAN and PBEsol and LAK this cell or the clean one lacks the second, refined self-consistent run, so their difference is less sure. In the transmission's longer slab r²SCAN leaves a force of 0.11 eV/Å on a relaxed atom.", "r²SCAN": 0.11, "PBEsol": 0.096, "LAK": 0.121}, {"member": "Co in place of Cu", "note": "The clean boundary has 0.588 fΩ m² in r²SCAN. Its disturbed atoms lie in separate layers, or spread over more than 9 Å, so it may include a fault beside the named boundary, and its values are those of the whole. Few or none of the search's random starts led straight to this form, so a lower one may well exist. In r²SCAN and PBEsol and LAK this cell or the clean one lacks the second, refined self-consistent run, so their difference is less sure.", "r²SCAN": 0.067, "PBEsol": 0.061, "LAK": 0.073}, {"member": "Cu in place of Al", "note": "The clean boundary has 0.588 fΩ m² in r²SCAN. Its disturbed atoms lie in separate layers, or spread over more than 9 Å, so it may include a fault beside the named boundary, and its values are those of the whole. Few or none of the search's random starts led straight to this form, so a lower one may well exist. In r²SCAN and PBEsol and LAK this cell or the clean one lacks the second, refined self-consistent run, so their difference is less sure.", "r²SCAN": -0.018, "PBEsol": -0.02, "LAK": -0.018}, {"member": "F as an interstitial", "note": "The clean boundary has 0.588 fΩ m² in r²SCAN. Its disturbed atoms lie in separate layers, or spread over more than 9 Å, so it may include a fault beside the named boundary, and its values are those of the whole. Few or none of the search's random starts led straight to this form, so a lower one may well exist. In r²SCAN and PBEsol and LAK this cell or the clean one lacks the second, refined self-consistent run, so their difference is less sure.", "r²SCAN": 0.12, "PBEsol": 0.116, "LAK": 0.126}, {"member": "H as an interstitial", "note": "The clean boundary has 0.588 fΩ m² in r²SCAN. Its disturbed atoms lie in separate layers, or spread over more than 9 Å, so it may include a fault beside the named boundary, and its values are those of the whole. Few or none of the search's random starts led straight to this form, so a lower one may well exist. In r²SCAN and PBEsol and LAK this cell or the clean one lacks the second, refined self-consistent run, so their difference is less sure.", "r²SCAN": 0.056, "PBEsol": 0.051, "LAK": 0.059}, {"member": "Mg in place of Al", "note": "The clean boundary has 0.588 fΩ m² in r²SCAN. Its disturbed atoms lie in separate layers, or spread over more than 9 Å, so it may include a fault beside the named boundary, and its values are those of the whole. Few or none of the search's random starts led straight to this form, so a lower one may well exist. In r²SCAN and PBEsol and LAK this cell or the clean one lacks the second, refined self-consistent run, so their difference is less sure.", "r²SCAN": 0.021, "PBEsol": 0.016, "LAK": 0.022}, {"member": "Mg in place of Cu", "note": "The clean boundary has 0.588 fΩ m² in r²SCAN. Its disturbed atoms lie in separate layers, or spread over more than 9 Å, so it may include a fault beside the named boundary, and its values are those of the whole. Few or none of the search's random starts led straight to this form, so a lower one may well exist. In r²SCAN and PBEsol and LAK this cell or the clean one lacks the second, refined self-consistent run, so their difference is less sure.", "r²SCAN": 0.005, "PBEsol": 0.005, "LAK": 0.005}, {"member": "Mn in place of Al", "r²SCAN": 0.081, "PBEsol": 0.105, "LDA": 0.111}, {"member": "Mn in place of Cu", "r²SCAN": 0.143, "PBEsol": 0.256, "LDA": 0.252}, {"member": "Mo in place of Al", "note": "The clean boundary has 0.588 fΩ m² in r²SCAN. Its disturbed atoms lie in separate layers, or spread over more than 9 Å, so it may include a fault beside the named boundary, and its values are those of the whole. Few or none of the search's random starts led straight to this form, so a lower one may well exist. In r²SCAN and PBEsol and LAK this cell or the clean one lacks the second, refined self-consistent run, so their difference is less sure. In the transmission's longer slab r²SCAN leaves a force of 0.12 eV/Å on a relaxed atom.", "r²SCAN": 0.311, "PBEsol": 0.298, "LAK": 0.318}, {"member": "Mo in place of Cu", "note": "The clean boundary has 0.588 fΩ m² in r²SCAN. Its disturbed atoms lie in separate layers, or spread over more than 9 Å, so it may include a fault beside the named boundary, and its values are those of the whole. Few or none of the search's random starts led straight to this form, so a lower one may well exist. In r²SCAN and PBEsol and LAK this cell or the clean one lacks the second, refined self-consistent run, so their difference is less sure.", "r²SCAN": 0.322, "PBEsol": 0.325, "LAK": 0.323}, {"member": "N as an interstitial", "note": "The clean boundary has 0.588 fΩ m² in r²SCAN. Its disturbed atoms lie in separate layers, or spread over more than 9 Å, so it may include a fault beside the named boundary, and its values are those of the whole. Few or none of the search's random starts led straight to this form, so a lower one may well exist. In r²SCAN and PBEsol and LAK this cell or the clean one lacks the second, refined self-consistent run, so their difference is less sure.", "r²SCAN": 0.153, "PBEsol": 0.142, "LAK": 0.162}, {"member": "Ni in place of Al", "note": "The clean boundary has 0.588 fΩ m² in r²SCAN. Its disturbed atoms lie in separate layers, or spread over more than 9 Å, so it may include a fault beside the named boundary, and its values are those of the whole. Few or none of the search's random starts led straight to this form, so a lower one may well exist. In r²SCAN and PBEsol and LAK this cell or the clean one lacks the second, refined self-consistent run, so their difference is less sure.", "r²SCAN": 0.106, "PBEsol": 0.091, "LAK": 0.114}, {"member": "Ni in place of Cu", "note": "The clean boundary has 0.588 fΩ m² in r²SCAN. Its disturbed atoms lie in separate layers, or spread over more than 9 Å, so it may include a fault beside the named boundary, and its values are those of the whole. Few or none of the search's random starts led straight to this form, so a lower one may well exist. In r²SCAN and PBEsol and LAK this cell or the clean one lacks the second, refined self-consistent run, so their difference is less sure.", "r²SCAN": 0.016, "PBEsol": 0.014, "LAK": 0.018}, {"member": "O as an interstitial", "note": "The clean boundary has 0.588 fΩ m² in r²SCAN. Its disturbed atoms lie in separate layers, or spread over more than 9 Å, so it may include a fault beside the named boundary, and its values are those of the whole. Few or none of the search's random starts led straight to this form, so a lower one may well exist. In r²SCAN and PBEsol and LAK this cell or the clean one lacks the second, refined self-consistent run, so their difference is less sure.", "r²SCAN": 0.13, "PBEsol": 0.122, "LAK": 0.138}, {"member": "P in place of Al", "note": "The clean boundary has 0.588 fΩ m² in r²SCAN. Its disturbed atoms lie in separate layers, or spread over more than 9 Å, so it may include a fault beside the named boundary, and its values are those of the whole. Few or none of the search's random starts led straight to this form, so a lower one may well exist. In r²SCAN and PBEsol and LAK this cell or the clean one lacks the second, refined self-consistent run, so their difference is less sure.", "r²SCAN": 0.108, "PBEsol": 0.098, "LAK": 0.11}, {"member": "P in place of Cu", "note": "The clean boundary has 0.588 fΩ m² in r²SCAN. Its disturbed atoms lie in separate layers, or spread over more than 9 Å, so it may include a fault beside the named boundary, and its values are those of the whole. Few or none of the search's random starts led straight to this form, so a lower one may well exist. In r²SCAN and PBEsol and LAK this cell or the clean one lacks the second, refined self-consistent run, so their difference is less sure.", "r²SCAN": 0.143, "PBEsol": 0.132, "LAK": 0.149}, {"member": "Ru in place of Al", "note": "The clean boundary has 0.588 fΩ m² in r²SCAN. Its disturbed atoms lie in separate layers, or spread over more than 9 Å, so it may include a fault beside the named boundary, and its values are those of the whole. Few or none of the search's random starts led straight to this form, so a lower one may well exist. The dilute search set a lower form aside, since the host changed in it or the guest left. In r²SCAN and PBEsol and LAK this cell or the clean one lacks the second, refined self-consistent run, so their difference is less sure. In the transmission's longer slab r²SCAN leaves a force of 0.11 eV/Å on a relaxed atom.", "r²SCAN": 0.197, "PBEsol": 0.181, "LAK": 0.205}, {"member": "Ru in place of Cu", "note": "The clean boundary has 0.588 fΩ m² in r²SCAN. Its disturbed atoms lie in separate layers, or spread over more than 9 Å, so it may include a fault beside the named boundary, and its values are those of the whole. Few or none of the search's random starts led straight to this form, so a lower one may well exist. In r²SCAN and PBEsol and LAK this cell or the clean one lacks the second, refined self-consistent run, so their difference is less sure. In the transmission's longer slab r²SCAN leaves a force of 0.11 eV/Å on a relaxed atom.", "r²SCAN": 0.136, "PBEsol": 0.128, "LAK": 0.142}, {"member": "S in place of Al", "note": "The clean boundary has 0.588 fΩ m² in r²SCAN. Its disturbed atoms lie in separate layers, or spread over more than 9 Å, so it may include a fault beside the named boundary, and its values are those of the whole. Few or none of the search's random starts led straight to this form, so a lower one may well exist. In r²SCAN and PBEsol and LAK this cell or the clean one lacks the second, refined self-consistent run, so their difference is less sure.", "r²SCAN": 0.172, "PBEsol": 0.156, "LAK": 0.179}, {"member": "S in place of Cu", "note": "The clean boundary has 0.588 fΩ m² in r²SCAN. Its disturbed atoms lie in separate layers, or spread over more than 9 Å, so it may include a fault beside the named boundary, and its values are those of the whole. Few or none of the search's random starts led straight to this form, so a lower one may well exist. In r²SCAN and PBEsol and LAK this cell or the clean one lacks the second, refined self-consistent run, so their difference is less sure.", "r²SCAN": 0.224, "PBEsol": 0.205, "LAK": 0.231}, {"member": "Si in place of Al", "note": "The clean boundary has 0.588 fΩ m² in r²SCAN. Its disturbed atoms lie in separate layers, or spread over more than 9 Å, so it may include a fault beside the named boundary, and its values are those of the whole. Few or none of the search's random starts led straight to this form, so a lower one may well exist. In r²SCAN and PBEsol and LAK this cell or the clean one lacks the second, refined self-consistent run, so their difference is less sure.", "r²SCAN": 0.053, "PBEsol": 0.048, "LAK": 0.054}, {"member": "Si in place of Cu", "note": "The clean boundary has 0.588 fΩ m² in r²SCAN. Its disturbed atoms lie in separate layers, or spread over more than 9 Å, so it may include a fault beside the named boundary, and its values are those of the whole. Few or none of the search's random starts led straight to this form, so a lower one may well exist. In r²SCAN the guest hardly binds to this boundary, if at all, so it wouldn't gather there. Its site lies 0.0 Å from the plane. In r²SCAN and PBEsol and LAK this cell or the clean one lacks the second, refined self-consistent run, so their difference is less sure.", "r²SCAN": 0.067, "PBEsol": 0.061, "LAK": 0.07}, {"member": "Sn in place of Al", "note": "The clean boundary has 0.588 fΩ m² in r²SCAN. Its disturbed atoms lie in separate layers, or spread over more than 9 Å, so it may include a fault beside the named boundary, and its values are those of the whole. Few or none of the search's random starts led straight to this form, so a lower one may well exist. In r²SCAN and PBEsol and LAK this cell or the clean one lacks the second, refined self-consistent run, so their difference is less sure.", "r²SCAN": 0.012, "PBEsol": 0.014, "LAK": 0.014}, {"member": "Sn in place of Cu", "note": "The clean boundary has 0.588 fΩ m² in r²SCAN. Its disturbed atoms lie in separate layers, or spread over more than 9 Å, so it may include a fault beside the named boundary, and its values are those of the whole. Few or none of the search's random starts led straight to this form, so a lower one may well exist. In r²SCAN and PBEsol and LAK this cell or the clean one lacks the second, refined self-consistent run, so their difference is less sure.", "r²SCAN": 0.064, "PBEsol": 0.057, "LAK": 0.066}, {"member": "Ta in place of Al", "note": "The clean boundary has 0.588 fΩ m² in r²SCAN. Its disturbed atoms lie in separate layers, or spread over more than 9 Å, so it may include a fault beside the named boundary, and its values are those of the whole. Few or none of the search's random starts led straight to this form, so a lower one may well exist. In r²SCAN and PBEsol and LAK this cell or the clean one lacks the second, refined self-consistent run, so their difference is less sure.", "r²SCAN": 0.301, "PBEsol": 0.289, "LAK": 0.308}, {"member": "Ta in place of Cu", "note": "The clean boundary has 0.588 fΩ m² in r²SCAN. Its disturbed atoms lie in separate layers, or spread over more than 9 Å, so it may include a fault beside the named boundary, and its values are those of the whole. Few or none of the search's random starts led straight to this form, so a lower one may well exist. In r²SCAN and PBEsol and LAK this cell or the clean one lacks the second, refined self-consistent run, so their difference is less sure.", "r²SCAN": 0.288, "PBEsol": 0.295, "LAK": 0.287}, {"member": "Ti in place of Al", "note": "The clean boundary has 0.588 fΩ m² in r²SCAN. Its disturbed atoms lie in separate layers, or spread over more than 9 Å, so it may include a fault beside the named boundary, and its values are those of the whole. Few or none of the search's random starts led straight to this form, so a lower one may well exist. In r²SCAN and PBEsol and LAK this cell or the clean one lacks the second, refined self-consistent run, so their difference is less sure.", "r²SCAN": 0.234, "PBEsol": 0.228, "LAK": 0.237}, {"member": "Ti in place of Cu", "note": "The clean boundary has 0.588 fΩ m² in r²SCAN. Its disturbed atoms lie in separate layers, or spread over more than 9 Å, so it may include a fault beside the named boundary, and its values are those of the whole. Few or none of the search's random starts led straight to this form, so a lower one may well exist. In r²SCAN and PBEsol and LAK this cell or the clean one lacks the second, refined self-consistent run, so their difference is less sure.", "r²SCAN": 0.205, "PBEsol": 0.215, "LAK": 0.204}, {"member": "W in place of Al", "note": "The clean boundary has 0.588 fΩ m² in r²SCAN. Its disturbed atoms lie in separate layers, or spread over more than 9 Å, so it may include a fault beside the named boundary, and its values are those of the whole. Few or none of the search's random starts led straight to this form, so a lower one may well exist. In r²SCAN and PBEsol and LAK this cell or the clean one lacks the second, refined self-consistent run, so their difference is less sure. In the transmission's longer slab r²SCAN leaves a force of 0.12 eV/Å on a relaxed atom.", "r²SCAN": 0.313, "PBEsol": 0.3, "LAK": 0.323}, {"member": "W in place of Cu", "note": "The clean boundary has 0.588 fΩ m² in r²SCAN. Its disturbed atoms lie in separate layers, or spread over more than 9 Å, so it may include a fault beside the named boundary, and its values are those of the whole. Few or none of the search's random starts led straight to this form, so a lower one may well exist. In r²SCAN and PBEsol and LAK this cell or the clean one lacks the second, refined self-consistent run, so their difference is less sure.", "r²SCAN": 0.325, "PBEsol": 0.327, "LAK": 0.327}, {"member": "Zn in place of Al", "note": "The clean boundary has 0.588 fΩ m² in r²SCAN. Its disturbed atoms lie in separate layers, or spread over more than 9 Å, so it may include a fault beside the named boundary, and its values are those of the whole. Few or none of the search's random starts led straight to this form, so a lower one may well exist. In r²SCAN and PBEsol and LAK this cell or the clean one lacks the second, refined self-consistent run, so their difference is less sure.", "r²SCAN": -0.01, "PBEsol": -0.011, "LAK": -0.009}, {"member": "Zn in place of Cu", "note": "The clean boundary has 0.588 fΩ m² in r²SCAN. Its disturbed atoms lie in separate layers, or spread over more than 9 Å, so it may include a fault beside the named boundary, and its values are those of the whole. Few or none of the search's random starts led straight to this form, so a lower one may well exist. In r²SCAN and PBEsol and LAK this cell or the clean one lacks the second, refined self-consistent run, so their difference is less sure.", "r²SCAN": 0.002, "PBEsol": 0.002, "LAK": 0.002}], "agreement": {"margin": 0.018, "PBEsol against r²SCAN": {"on_each_member's_sign": {"agree": 31, "disagree": 0, "too_close_to_tell": 9}, "on_each_pair's_order": {"agree": 673, "disagree": 8, "too_close_to_tell": 99}, "mean_difference": -0.00265, "mean_absolute_difference_as_percent_of_the_mean_size": 8.0, "mean_absolute_difference_in_changes_between_members_as_percent_of_their_mean_size": 11.9}, "LAK against r²SCAN": {"on_each_member's_sign": {"agree": 31, "disagree": 0, "too_close_to_tell": 7}, "on_each_pair's_order": {"agree": 622, "disagree": 0, "too_close_to_tell": 81}, "mean_difference": 0.00413, "mean_absolute_difference_as_percent_of_the_mean_size": 3.2, "mean_absolute_difference_in_changes_between_members_as_percent_of_their_mean_size": 3.4}, "LDA against r²SCAN": {"on_each_member's_sign": {"agree": 2, "disagree": 0}, "on_each_pair's_order": {"agree": 1, "disagree": 0}, "mean_difference": 0.0695, "mean_absolute_difference_as_percent_of_the_mean_size": 62.1, "mean_absolute_difference_in_changes_between_members_as_percent_of_their_mean_size": 127.4}}}]}